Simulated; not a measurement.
{"formula": "Ag7Zn2In2", "space_group": "Imm2", "property": "relaxed structure and formation energy", "method": {"name": "r²SCAN", "program": "dft", "known_error": "On alloys and other crystals with few anions or none in our tests, it missed measured formation enthalpies by 0.05 eV per atom and volumes by 1.5% on average. Its competing phases and elements may have used any of our builds. Put on one zero, their energies agreed within 0.13 meV per atom in nine of ten, but about one magnetic run in fifty ended in another state."}, "notes": ["A learned potential took the relaxation's first steps, and DFT finished it. No distortion of lower symmetry was looked for, except any that an order of spins or orbitals brings, so the crystal may be unstable against one.", "The hull is built from a list of measured and predicted phases of these elements, in the same method. Most of those were relaxed by a learned potential and then loosely by DFT, which in a few left the potential's cell as it was.", "In our tests the cohesive energies of 22 transition metals missed by 0.4 eV per atom on average, and a compound carries its elements' errors in proportion.", "The states at the Fermi level are averaged over about 0.1 eV.", "A label such as Ag1 counts that element's sites, in the structure's order.", "The formation energy is relative to fcc Ag, hcp Zn and tetragonal In.", "Our list of phases has no other structure of this formula, so none was compared."], "values": {"formation_energy_eV_per_atom": -0.008, "energy_above_hull_meV_per_atom": 46, "cohesive_energy_eV_per_atom": 2.54, "band_gap_eV": 0.0, "states_at_fermi_level_per_eV_per_atom": 0.24, "unenhanced_sommerfeld_coefficient_mJ_per_K2_per_mol_of_atoms": 0.58, "density_g_per_cm3": 9.3, "volume_Å3_per_atom": 18.1, "magnetic_order": "none", "dimensions_of_bonding": 3, "is_polar": true, "nearest_neighbours_Å": {"Ag–Zn": 2.65, "Zn–Zn": 2.69, "Ag–In": 2.77, "Ag–Ag": 2.79}, "neighbours": {"Ag1": "1 Zn at 2.65 Å, 2 In at 2.77 Å and 10 Ag (4 at 2.93, 2 at 3.13 and 4 at 3.14 Å)", "Ag2": "3 Zn (1 at 2.73 and 2 at 2.79 Å), 6 Ag (5 at 2.79 to 3.13 and 1 at 3.57 Å) and 3 In (2 at 2.86 and 1 at 3.27 Å)", "Ag3": "7 Ag (6 at 2.79 to 2.97 and 1 at 3.57 Å), 1 Zn at 2.91 Å and 3 In (2 at 2.91 and 1 at 2.93 Å)", "Ag4": "5 Ag at 2.80 to 3.14 Å, 3 Zn at 2.82 Å and 3 In (1 at 2.85 and 2 at 3.02 Å)", "Zn1": "7 Ag (1 at 2.65, 2 at 2.73 and 4 at 2.82 Å) and 2 Zn at 2.69 Å", "Zn2": "2 Zn at 2.69 Å, 8 Ag (4 at 2.79, 2 at 2.82 and 2 at 2.91 Å) and 2 In at 2.94 Å [anticuboctahedron]", "In": "10 Ag at 2.77 to 3.27 Å and 1 Zn at 2.94 Å"}, "lowest_mixture_of_other_formulas": [{"formula": "Ag3In", "space_group": "Pmmn", "share_of_atoms": 0.623, "formation_energy_eV_per_atom": -0.054, "structure_is_by_analogy": true}, {"formula": "Ag6Zn7", "space_group": "R-3m", "share_of_atoms": 0.338, "formation_energy_eV_per_atom": -0.052, "structure_is_from": "Alexandria"}, {"formula": "AgIn2", "space_group": "Fm-3m", "share_of_atoms": 0.039, "formation_energy_eV_per_atom": -0.066, "structure_is_by_analogy": true}], "energy_above_that_mixture_meV_per_atom": 46}, "structure": {"cell": {"a": 4.503, "b": 11.403, "c": 7.756}, "sites": [["Ag", "2a", 0, 0, 0], ["Ag", "4d", 0, 0.1248, 0.3589], ["Ag", "4d", 0, 0.3697, 0.6461], ["Ag", "4d", 0, 0.377, 0.2839], ["Zn", "2a", 0, 0, 0.6587], ["Zn", "2b", 0, 0.5, 0.9682], ["In", "4d", 0, 0.2421, 0.9741]], "relaxed_in": "r²SCAN", "before_relaxation": {"source": "a calculated one from the Alexandria database", "space_group": "Imm2", "cell": {"a": 4.565, "b": 11.487, "c": 7.854}, "sites": [["Ag", "2a", 0, 0, 0], ["Ag", "4d", 0, 0.125, 0.3553], ["Ag", "4d", 0, 0.3679, 0.6425], ["Ag", "4d", 0, 0.3768, 0.2802], ["Zn", "2a", 0, 0, 0.6576], ["Zn", "2b", 0, 0.5, 0.9628], ["In", "4d", 0, 0.2417, 0.9704]]}}, "notes_on_the_results": {"notes": ["The AgIn₂ in the mixture lies 19 meV per atom below a measured form, which is in space group I4/mcm (COD 1509415).", "No lower state came from starting with parallel spins."]}, "run_times": {"relaxation_and_ground_state": ["The learned potential PET-MAD, first guess at the structure, which DFT may not use (11 atoms): 13 s on 4 vCPUs (AMD EPYC).", "r²SCAN single point, 4 runs (11 atoms): from 19 s (192 k-points, light settings) to 33 s (192 k-points, spin-polarised, light settings) on 4 vCPUs (Intel Xeon), summing to 1.7 min.", "r²SCAN single point (11 atoms, 540 k-points): 24 s on 16 vCPUs (Intel Xeon).", "r²SCAN relaxation, 2 runs (11 atoms, 5 steps): 25 s (256 k-points) and 62 s (540 k-points) on 16 vCPUs (Intel Xeon).", "r²SCAN single point with band energies (11 atoms, 288 k-points, bands at 193 k-points): 91 s on 16 vCPUs (Intel Xeon).", "Together these used 61 vCPU-minutes."]}}